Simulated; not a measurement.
{"formula": "Ga3AlN4", "space_group": "Cm", "property": "point defect", "of": {"defect": "Mg on Al's site"}, "method": {"name": "DD-RSH-CAM supercell at one k-point, with the atoms held where r²SCAN left them after a search in PBEsol, and corrected for its size", "program": "VASP 6.6.1, with our DFT code for the band gap and the permittivities, and pydefect 0.10.1 for the correction", "known_error": "Four deep acceptors' levels were 0.4 to 1.2 eV deeper than measured."}, "notes": ["Charges from +1 to −1 were calculated, in a supercell of 72 atoms whose images lie 9.5 Å apart. There, at one mean-value k-point, away from Γ, VASP relaxed eight defect structures with PBEsol, and then, with r²SCAN, the best at each charge that the defect held. A relaxation stops, often at its first step in the second functional, once it is predicted to gain under 4 meV more in the first or 8 meV in the second, and that gain is counted. One that runs out of steps may have up to 50 meV left. The size correction (after Kumagai and Oba) uses a static permittivity of 9.0 to 10.1 by axis.", "Only the nearest neighbours are listed, so longer bonds may be left out.", "The remaining notes are on the crystal's structure and ground state.", "The gap in r²SCAN is typically 20 to 30% too narrow, by our tests."], "caution": "Some of these results are doubtful; see the notes after them.", "structure": {"cell": {"a": 11.647, "b": 3.164, "c": 5.477, "beta": 118.05}, "sites": [["Ga", "2a", 0, 0, 0], ["Ga", "2a", 0.2487, 0, 0.5817], ["Ga", "2a", 0.498, 0, 0.4964], ["Al", "2a", 0.7482, 0, 0.0808], ["N", "2a", 0.1908, 0, 0.1837], ["N", "2a", 0.4379, 0, 0.7712], ["N", "2a", 0.6879, 0, 0.6937], ["N", "2a", 0.9332, 0, 0.2651]], "relaxed_in": "r²SCAN", "starting_structure": "an ordered model of a disordered alloy, made by putting other elements into a structure from the Materials Project or the Crystallography Open Database and relaxing it with the learned potential PET-OMat"}, "values": {"host_band_gap_eV": 4.26, "stable_charges": [0, -1], "further_charges_may_be_stable": true, "transition_levels": [{"charges": "0/-1", "above_valence_band_eV": 0.77, "below_conduction_band_eV": 3.5}]}, "ground_state": {"method": "r²SCAN", "program": "our DFT code", "energy_above_hull_meV_per_atom": 4, "magnetic_order": "none"}, "notes_on_the_results": {"notes": ["VASP then ran DD-RSH-CAM on two of the defect's structures and on the perfect cell, with the atoms held. Those are the states that were stable in r²SCAN or might become so, and the hybrid hasn't tested any other charge. The valence-band top is the perfect cell's highest level, moved by r²SCAN's step from its k-point to the true top, and the gap of 4.3 eV is DD-RSH-CAM's by our DFT code. DD-RSH-CAM's share of exact exchange falls from 100% at short range to 20% at long range, which is the inverse of the crystal's electronic permittivity, and is half way between at 0.3 Å.", "As the Fermi level rises through the gap, the defect's charge goes from 0 to −1. (0/−1) lies 0.77 eV above the valence-band top and 3.50 eV below the conduction-band bottom. No positive state was found to be stable in the gap (but no starting structure put a second hole into the first one's distortion).", "Counting from the valence-band top, the study from r²SCAN's energies, in HSE06's gap of 3.7 eV, has (0/−1) at 0.52 eV. That puts (0/−1) 3.21 eV below HSE06's conduction-band bottom. That study's energy at a charge of 0 isn't plain r²SCAN's, whose self-interaction tends to spread a carrier. The trapped hole's energy is taken from its orbital, as calculated in the same structure without that carrier.", "At a charge of −1, it has 4 N at 2.03 Å, where Al had 4 N at 1.90 Å. At a charge of 0, with one unpaired electron and 60% of the atoms' spin on one N, it has 4 N at 2.00 to 2.19 Å, where Al had 4 N at 1.90 Å.", "With self-interaction taken out, the study in r²SCAN traps a hole 0.52 eV from the valence-band top, at a charge of 0. Methods can differ by half an eV or more on such a carrier, even on one structure.", "Another form of this crystal is 1 meV per atom lower, so this one may be unstable to a distortion that this supercell can't hold."]}, "run_times": {"this_property": ["Our DFT code, r²SCAN DFPT permittivity and Born charges with their ground state (8 atoms, 200 k-points, further k-points of its own for the field's response): 10 s on 16 vCPUs (AMD EPYC).", "Our DFT code, RPA@r²SCAN dielectric matrix at one q-point with its ground state (8 atoms, 6 k-points, 799 empty bands, 150 eV screening cutoff): 14 s on 4 vCPUs (AMD EPYC).", "Our DFT code, DD-RSH-CAM single point (8 atoms, 135 k-points): 35 s on 16 vCPUs (AMD EPYC).", "Our DFT code, r²SCAN single point (8 atoms, 120 k-points): 7 s on 4 vCPUs (AMD EPYC).", "Our DFT code, HSE06 single point (8 atoms, 135 k-points): 28 s on 16 vCPUs (AMD EPYC).", "Our DFT code, r²SCAN single point with band energies (8 atoms, 243 k-points, bands at 4 k-points): 7 s on 4 vCPUs (AMD EPYC).", "Our DFT code, r²SCAN DFPT Γ-point phonons, permittivity and Born charges with their ground state (8 atoms, 200 k-points, further k-points of its own for the field's response): 19 s on 16 vCPUs (AMD EPYC).", "pydefect, finite-size charge corrections, 12 runs: 2 to 3 s each on 4 vCPUs, summing to 26 s.", "Its runs, timed or not, include those on the perfect crystal, and the semilocal search for the defect's structures."]}}